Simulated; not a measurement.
{"formula": "KCuRhF6", "space_group": "Imma", "property": "magnetic ground state among collinear orders", "method": {"name": "r²SCAN+U (U = 3 eV on Cu)", "program": "dft", "known_error": "It can choose the wrong order, or give one to a crystal that really has none, and on three antiferromagnets of divalent Cu in our tests, r²SCAN with a U made the strongest coupling 1.3 to 1.9 times the measured one. Its competing phases and elements may have used any of our builds. Put on one zero, their energies agreed within 0.13 meV per atom in nine of ten, but about one magnetic run in fifty ended in another state."}, "notes": ["The moments are spins alone, and a site's is that within a sphere whose radius is about 0.4 of its atom's shortest bond.", "In our tests on five chlorides and bromides, the gap in r²SCAN with a U was up to 1.5 eV too narrow. We have tested no fluoride, whose gap may be several eV too narrow.", "Where Cu is beyond divalent, the gap and the moments can be false: r²SCAN with a U gave both to LaCuO₃, whose films are paramagnetic metals (Wang et al., arXiv:2504.07369, 2025)."], "caution": "Some of these results are doubtful; see the notes after them.", "structure": {"cell": {"a": 6.983, "b": 7.27, "c": 10.776}, "sites": [["K", "4e", 0, 0.25, 0.5682], ["Cu", "4c", 0.25, 0.25, 0.25], ["Rh", "4a", 0, 0, 0], ["F", "4e", 0, 0.25, 0.3097], ["F", "4e", 0, 0.25, 0.9257], ["F", "16j", 0.213, 0.0473, 0.1164]], "relaxed_in": "r²SCAN+U (U = 3 eV on Cu)", "starting_structure": "a calculated one from the Alexandria database"}, "values": {"magnetic_order": "antiferromagnetic", "kind_of_order_is_decided_in_this_method": true, "net_moment_μB_per_formula_unit": 0.0, "site_moments_μB": {"Cu": [0.8, -0.8]}, "list_of_orders": [{"order": "the ground state's order (spins opposed in all of the Cu–Cu pairs at 3.49 Å, all at 6.50 Å and none at 7.27 Å)", "energy_meV_per_magnetic_atom": -15.8}, {"order": "spins opposed in all of the Cu–Cu pairs at 3.49 Å, half at 6.50 Å and all at 7.27 Å", "energy_meV_per_magnetic_atom": -15.7}, {"order": "spins opposed in all of the Cu–Cu pairs at 3.49 Å, none at 6.50 Å and none at 7.27 Å", "energy_meV_per_magnetic_atom": -15.5}, {"order": "spins opposed in half of the Cu–Cu pairs at 3.49 Å, half at 6.50 Å and none at 7.27 Å", "energy_meV_per_magnetic_atom": -7.6}, {"order": "parallel spins", "energy_meV_per_magnetic_atom": 0}]}, "ground_state": {"method": "r²SCAN+U", "program": "dft", "energy_above_hull_meV_per_atom": 16}, "notes_on_the_results": {"notes": ["By their coarse meshes of k-points, the list's energies can be several meV off.", "Spins are opposed in all of the Cu–Cu pairs at 3.49 Å. The spins form alternating (101) layers, 2.9 Å apart.", "This is the lowest state found from ten collinear starts. The list's distances and energies, per Cu, are from rougher runs with fewer k-points, on the structure relaxed from parallel spins. With the full k-points, and relaxed only where that promised a gain, this state lies 15.9 meV per Cu below parallel spins. Relaxing this order promised next to no gain, so its structure is the one to which the parallel start relaxed. The list leaves out further states, from −7.6 up.", "The electrons with a U may settle in several states, and this is the lowest that a search found in this cell."]}}